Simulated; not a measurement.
{"formula": "W3Te2Se2S2", "space_group": "P3m1", "property": "dielectric response", "method": {"name": "r²SCAN perturbation theory for the field, and r²SCAN+rVV10 finite displacements for the vibrations, at 0 K", "program": "dft", "known_error": "In our tests against measurements, in r²SCAN, electronic permittivities were typically 5% off (81 crystals)."}, "notes": ["The values leave out spin–orbit coupling."], "caution": "The crystal's structure or ground state is in some doubt; see the notes after the results.", "values": {"static_permittivity": null, "electronic_permittivity": null, "ionic_permittivity": null, "refractive_index": null, "principal_refractive_indices": null, "birefringence": null, "reflectance_below_the_gap": null, "electronic_polarisability_Å3_per_formula_unit": null, "static_permittivity_tensor": null, "electronic_permittivity_tensor": null, "born_charges_e": null, "infrared_active_frequencies_cm-1": null, "permittivity_that_each_adds": null, "other_optical_frequencies_cm-1": null, "highest_polar_longitudinal_frequency_cm-1": null}, "structure": {"cell": {"a": 3.323, "c": 20.614}, "sites": [["W", "1a", 0, 0, 0], ["W", "1a", 0, 0, 0.3559], ["W", "1b", "1/3", "2/3", 0.6634], ["Te", "1b", "1/3", "2/3", 0.0916], ["Te", "1b", "1/3", "2/3", 0.9083], ["Se", "1a", 0, 0, 0.583], ["Se", "1a", 0, 0, 0.7438], ["S", "1b", "1/3", "2/3", 0.2824], ["S", "1b", "1/3", "2/3", 0.4293]], "relaxed_in": "r²SCAN+rVV10", "starting_structure": "a calculated one from the Alexandria database"}, "ground_state": {"method": "r²SCAN+rVV10", "program": "dft", "energy_above_hull_meV_per_atom": 81, "magnetic_order": "none"}, "notes_on_the_results": {"notes": ["No permittivity is given. On the response's finer k-mesh the gap closes in r²SCAN.", "Its numbers would have been too unsure to count in any case. In r²SCAN+rVV10 the gap is only 0.06 eV, under our limit of 0.1 eV, below which the response to a field may not be converged.", "The remaining notes are on the crystal's structure and ground state.", "In r²SCAN+rVV10, a gap as narrow as this crystal's is often half the real one, or less.", "Spin–orbit coupling takes the ground state's density of states at the Fermi level from 0.00 to 0.04 per eV per atom."]}, "run_times": {"this_property": ["r²SCAN+rVV10 finite-difference Γ-point phonons with their ground state (9 atoms, 242 k-points): 2.1 min on 16 vCPUs (Intel Xeon).", "r²SCAN DFPT permittivity and Born charges with their ground state, stopped by an error (9 atoms, 242 k-points): 6.5 min on 16 vCPUs (Intel Xeon).", "Together these used 2.3 vCPU-hours."]}}